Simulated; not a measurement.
{"formula": "HfVAl", "space_group": "Cmcm", "property": "orbital make-up of the electronic states", "method": {"name": "r²SCAN, with Löwdin's projections of the states", "program": "our DFT code", "known_error": "In our tests on 61 crystals, our DFT code and VASP agreed within 0.05 eV on a centre and 1 point on a share nine times in ten, but another choice of orbitals often changes a share by 10 to 60% of itself, and typically moves a centre by 0.1 eV, or by 0.3 for an early metal's d and 0.7 for a metal's p."}, "notes": ["Our DFT code projects the states on free atoms' orbitals, made orthogonal by Löwdin's method, and our own script averages over energy, so counts and shares are approximate.", "A shell's centre is the mean energy of the middle 80% of its filled states, over all its element's atoms, and its marks are the means around their 10% and 90% points. Its count includes its share of the bonds, so a formally empty shell has one too.", "Energies are from the Fermi level, and states are counted down to −17 eV. A shell may have gaps between its marks, so its centre is a mean and needn't be a level. Weight in a distant band can pull a mark far out, and the centre too.", "Densities of states are of both spins, and are converged to about 5%, except beside narrow peaks and in dips. Those at the Fermi level are averaged over about 0.1 eV, so beside a steep edge they take in its tail.", "The rest of the states lies in shells that aren't named, such as most elements' outer s, or in no orbital, as between the atoms. Most metals' empty p shells aren't projected on, so their neighbours' counts and shares take in part of that weight.", "These states are calculated without spin–orbit coupling, which would split Hf 5d.", "The remaining notes are on the crystal's structure and ground state.", "r²SCAN can give a metal moments that are too large, or that the real one lacks, and can choose the wrong order."], "values": {"filled_shells": {"Hf 5d": {"electrons_per_atom": 3.2, "centre_eV": -1.86, "lower_mark_eV": -4.7, "upper_mark_eV": -0.4}, "V 3d": {"electrons_per_atom": 3.9, "centre_eV": -1.16, "lower_mark_eV": -2.9, "upper_mark_eV": -0.3}, "Al 3p": {"electrons_per_atom": 2.4, "centre_eV": -2.51, "lower_mark_eV": -5.4, "upper_mark_eV": -0.7}}, "states_at_the_fermi_level_per_eV_per_atom": 0.55, "mean_states_per_eV_per_atom_in_ranges_from_the_fermi_level": {"−1.5 to 0 eV": 1.16, "−0.3 to 0 eV": 0.7, "0 to 0.3 eV": 0.39, "0 to 1.5 eV": 0.53}, "shares_at_the_fermi_level_percent": {"V 3d": 54, "Hf 5d": 33, "Al 3p": 7, "the rest": 6}, "states_at_the_fermi_level_per_eV_per_atom_of_its_element": {"Hf 5d": 0.54, "V 3d": 0.89, "Al 3p": 0.12}}, "structure": {"cell": {"a": 3.277, "b": 13.912, "c": 4.522}, "sites": [["Hf", "4c", 0, 0.0768, 0.25], ["V", "4c", 0, 0.7384, 0.25], ["Al", "4c", 0, 0.3868, 0.25]], "relaxed_in": "r²SCAN", "starting_structure": "a calculated one from the Alexandria database"}, "ground_state": {"method": "r²SCAN", "program": "our DFT code", "energy_above_hull_meV_per_atom": 71, "magnetic_order": "antiferromagnetic"}, "notes_on_the_results": {"notes": ["Within 1.5 eV of the Fermi level the density of states, per eV and atom and averaged over about 0.1 eV, is highest (1.47) at −1.10 eV. It stays above half of that from −1.93 to −0.23 eV, which reaches beyond those 1.5 eV. Within 1.5 eV of the Fermi level it is lowest (0.34) at +0.60 eV.", "The remaining notes are on the crystal's structure and ground state.", "The crystal's relaxation began in space group C2/m with 6 atoms in the primitive cell, and ended within 0.03 Å of the higher symmetry of space group Cmcm.", "Another structure of this formula, one built by analogy with a form of HfMnAl, in space group Amm2, lies 36 meV per atom below the crystal."]}, "run_times": {"this_property": ["Our DFT code, r²SCAN single point with density of states (12 atoms, 264 k-points, 1,500-point k-mesh for the density of states, spin-polarised): 32 s on 16 vCPUs (AMD EPYC)."]}}